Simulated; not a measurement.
{"formula": "La2Zr2O5S2", "space_group": "I4/mmm", "property": "Seebeck coefficient against doping and temperature", "of": {"carriers": "holes"}, "method": {"name": "Boltzmann equation at a constant relaxation time, on r²SCAN's bands with spin–orbit coupling", "program": "The DFT code and BoltzTraP2 26.3.1", "known_error": "In our only tests with gaps over 1 eV in r²SCAN, on three oxides and TiCoSb, whose gaps reach 2.2 eV, it fell short of all 14 measured coefficients, typically by a third. Our checks add no k-points between the lines that a note describes, so a value can occasionally be off by several times what they show, above all where many bands cross near an edge, as in a supercell."}, "notes": ["Each mass is that of one parabolic band with as many holes and the same conductivity or Seebeck coefficient.", "While one sign of carrier conducts, the coefficient depends on how the relaxation time changes with energy, and not on its length. The second set of values has scattering in proportion to the density of states, which in doped crystals missed measurements by more, nearly always falling short, and sometimes had the wrong sign.", "Doping only moves the Fermi level in the static crystal's bands, which is crude at 10²¹ per cm³. Phonon drag and polarons are left out, and whether the crystal can be so doped or so heated isn't calculated.", "The remaining notes are on the crystal's structure and ground state.", "The gap in r²SCAN is typically 20 to 30% too narrow, by our tests."], "caution": "Some of these results are doubtful; see the notes after them.", "structure": {"cell": {"a": 4.043, "c": 24.228}, "sites": [["La", "4e", 0, 0, 0.3293], ["Zr", "4e", 0, 0, 0.0806], ["O", "2a", 0, 0, 0], ["O", "8g", 0, 0.5, 0.1031], ["S", "4e", 0, 0, 0.2044]], "relaxed_in": "r²SCAN", "starting_structure": "a calculated one from the Alexandria database"}, "values": {"net_doping_per_cm3": [1e+18, 1e+19, 1e+20, 1e+21], "seebeck_coefficient_microvolt_per_K": {"300 K": [515, 318, 145, 48], "600 K": [631, 434, 246, 117], "900 K": [713, 515, 323, 167]}, "seebeck_coefficient_with_scattering_by_density_of_states_microvolt_per_K": {"300 K": [470, 272, 85, -5], "600 K": [553, 355, 164, 37], "900 K": [618, 420, 227, 81]}, "seebeck_coefficient_by_axis_microvolt_per_K": {"a": {"300 K": [514, 318, 144, 45], "600 K": [629, 432, 244, 116], "900 K": [712, 514, 322, 167]}, "c": {"300 K": [850, 653, 437, 123], "600 K": [816, 616, 405, 145], "900 K": [791, 592, 389, 162]}}, "conductivity_over_relaxation_time_1e18_per_ohm_m_s": {"300 K": [0.031, 0.31, 2.7, 16], "600 K": [0.023, 0.23, 2.2, 16], "900 K": [0.019, 0.19, 1.9, 16]}, "conductivity_over_relaxation_time_by_axis_1e18_per_ohm_m_s": {"a": {"300 K": [0.047, 0.46, 4.1, 23], "600 K": [0.035, 0.35, 3.2, 23], "900 K": [0.028, 0.28, 2.7, 23]}, "c": {"300 K": [0.00011, 0.0012, 0.021, 2.0], "600 K": [0.00076, 0.0078, 0.09, 1.7], "900 K": [0.0011, 0.011, 0.12, 1.4]}}, "fermi_level_below_the_valence_band_top_eV": {"300 K": [-0.1, -0.04, 0.04, 0.19], "600 K": [-0.26, -0.14, -0.01, 0.17], "900 K": [-0.45, -0.27, -0.08, 0.14]}, "conductivity_mass_in_electron_masses": {"300 K": [0.9, 0.91, 1.0, 1.7], "600 K": [1.2, 1.2, 1.3, 1.8], "900 K": [1.5, 1.5, 1.5, 1.8]}, "seebeck_mass_in_electron_masses": {"300 K": [1.2, 1.2, 1.3, 1.6], "600 K": [1.5, 1.5, 1.5, 2.2], "900 K": [1.8, 1.8, 1.9, 2.4]}, "highest_power_factor_over_relaxation_time_1e10_W_per_m_K2_s": {"300 K": 6.1, "600 K": 22, "900 K": 43}, "doping_at_that_power_factor_per_cm3": {"300 K": 2e+20, "600 K": 1e+21, "900 K": 1e+21}, "seebeck_coefficient_at_that_power_factor_microvolt_per_K": {"300 K": 102, "600 K": 117, "900 K": 167}, "gap_of_these_bands_eV": 2.6}, "ground_state": {"method": "r²SCAN", "program": "dft", "energy_above_hull_meV_per_atom": 0, "magnetic_order": "none"}, "notes_on_the_results": {"notes": ["The bands have a gap of 2.60 eV, against a gap of 2.65 eV without spin–orbit coupling. r²SCAN puts empty f bands too low and filled ones too high, so these results would be unreliable if the narrow f bands of La lay near a band edge, which this calculation doesn't tell.", "The sums count the calculated bands' states within 1.2 eV of the band edges, with BoltzTraP2's limit on the Fermi function's argument (fd._FD_XMAX) set to 60. For the second set, our script finds the mean squared velocity at each energy in bins of 0.005 meV, on up to eight randomly shifted k-meshes.", "BoltzTraP2 interpolated the bands from 178 k-points that symmetry leaves distinct, and misses further points near the edges by about 1 meV. The crystal's lattice planes lie up to 12.1 Å apart, so each k-point near a band edge was put on a line of 12 across the zone, at right angles to those planes. As a check, the sums were repeated with lines of half as many, and with a Fourier series that is smoother from one line to the next, each time with other random shifts. That changes the given tables of Seebeck coefficients and conductivities by 4% or less, with a coefficient's size taken as at least 86 μV/K and at most 500.", "The values without an axis are for grains of all orientations side by side. It can conduct under 5% as well along c as it does at best, so the coefficient there is of little use.", "The highest power factor is sought among the dopings of 10¹⁷ to 10²¹ per cm³ that give the coefficient the carriers' own sign, and leave the Fermi level within 0.5 eV of the gap. At 600 and 900 K it is still rising at one of those limits."]}, "run_times": {"this_property": ["r²SCAN+SOC single point with band energies, 3 runs (11 atoms, 49 k-points): from 9 s (bands at 25 k-points) to 18 s (bands at 52 k-points) on 16 vCPUs (Intel Xeon), summing to 44 s.", "r²SCAN+SOC single point with band energies (11 atoms, 49 k-points, bands at 101 k-points): 95 s on 4 vCPUs (Intel Xeon).", "BoltzTraP2, band interpolation and Boltzmann transport, 3 runs (11 atoms, 9 bands): from 20 s (178 irreducible k-points) to 25 s (114 irreducible k-points) on 4 vCPUs (AMD EPYC), summing to 67 s.", "Together these used 23 vCPU-minutes."]}}